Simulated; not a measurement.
{"formula": "SrCaLaBiO6", "space_group": "Pc", "property": "lattice thermal conductivity", "of": {"temperature_K": 300}, "method": {"name": "the phonons' Boltzmann equation with three-phonon, four-phonon and isotope scattering, and wave-like tunnelling between branches, on forces from r²SCAN", "program": "The DFT code, phono3py 4.13 and FourPhonon 1.3, with our own scripts for the force constants", "known_error": "In our test of r²SCAN near 300 K on 44 crystals that are bonded in three dimensions, it lay typically 13% above single crystals' measured values and 50% above polycrystals', and one in ten was off by a factor of 2."}, "notes": ["The crystal is taken as perfectly ordered, and any mixing of its elements on one kind of site, as in a solid solution, would usually lower the conductivity, and greatly if their masses differ widely.", "The conductivity is a mean over directions, for the perfect lattice as it is at 0 K, whether or not that survives to this temperature.", "The force constants were fitted to the forces in 142 randomly displaced supercells, with Born charges found by perturbation theory with r²SCAN.", "The strongest bonds set the cubic forces' share, which says little of a loosely held atom.", "The carriers' medians are weighted by the heat that each mode carries, and that of the free path needn't be the product of the other two. These medians follow whichever modes still carry the heat, so more scattering can raise them.", "Branches are counted from the lowest at each wavevector.", "The phonons' mesh has 315 wavevectors, and a listed mode's share of the heat is that of all its equivalent wavevectors together. The modes nearest Γ also stand for the longer waves that the mesh misses, so their shares, and those of the lowest frequencies, depend on the mesh.", "Tunnelling between branches is in the conductivity, and is left out of the shares of the heat and of the medians.", "Wavevectors q are in the reciprocal axes of the conventional cell.", "The vibrations are calculated without spin–orbit coupling, which can shift them with such heavy atoms.", "The remaining notes are on the crystal's structure and ground state.", "The gap in r²SCAN is typically 20 to 30% too narrow, by our tests."], "values": {"conductivity_W_per_m_K": 2.4, "conductivity_by_axis_W_per_m_K": {"a": 2.5, "b": 2.4, "c": 2.4}, "isotopically_pure_conductivity_W_per_m_K": 2.4, "conductivity_in_100_nm_grains_W_per_m_K": 1.7, "conductivity_by_axis_within_one_100_nm_grain_W_per_m_K": {"a": 1.8, "b": 1.7, "c": 1.7}, "frequency_below_which_heat_is_carried_in_100_nm_grains_cm-1": {"50%": 52, "90%": 141}, "percent_of_heat_by_the_lowest_three_branches_in_100_nm_grains": 77, "lattice_thermal_diffusivity_mm2_per_s": 1.0, "isochoric_heat_capacity_MJ_per_m3_K": 2.32, "heat_carriers": {"median_free_path_nm": 41, "median_speed_km_per_s": 2.8, "median_lifetime_ps": 12, "percent_of_heat_capacity_that_carries_half_the_heat": 0.35}, "frequency_below_which_heat_is_carried_cm-1": {"50%": 43, "90%": 107}, "percent_of_heat_by_frequency_cm-1": {"0 to 50": 62, "50 to 75": 23, "75 to 100": 4, "100 to 125": 3, "125 to 150": 2, "150 to 175": 1, "175 to 200": 0, "200 to 225": 1, "over 225": 5}, "percent_of_heat_by_branch": {"1": 27, "2": 27, "3": 30, "4": 2, "5": 1, "6": 1, "7 to 60": 12}, "modes_that_carry_the_most_heat": [{"branch": 3, "at": "q = (0, 1/7, 0)", "equivalent_wavevectors": 2, "frequency_cm-1": 43, "speed_km_per_s": 5.2, "lifetime_ps": 24, "percent_of_heat": 5.8}, {"branch": 3, "at": "q = (1/9, 0, −1/45)", "equivalent_wavevectors": 2, "frequency_cm-1": 38, "speed_km_per_s": 5.2, "lifetime_ps": 25, "percent_of_heat": 4.9}, {"branch": 3, "at": "q = (1/9, 0, −2/9)", "equivalent_wavevectors": 2, "frequency_cm-1": 41, "speed_km_per_s": 5.1, "lifetime_ps": 20, "percent_of_heat": 4.0}, {"branch": 3, "at": "q = (0, 0, 1/5)", "equivalent_wavevectors": 2, "frequency_cm-1": 41, "speed_km_per_s": 4.8, "lifetime_ps": 18, "percent_of_heat": 3.2}, {"branch": 3, "at": "q = (0, 1/7, 1/5)", "equivalent_wavevectors": 4, "frequency_cm-1": 60, "speed_km_per_s": 4.9, "lifetime_ps": 9.1, "percent_of_heat": 3.0}, {"branch": 3, "at": "q = (1/9, 1/7, −2/9)", "equivalent_wavevectors": 4, "frequency_cm-1": 58, "speed_km_per_s": 4.7, "lifetime_ps": 8.9, "percent_of_heat": 2.7}, {"branch": 2, "at": "q = (1/9, 1/7, −1/45)", "equivalent_wavevectors": 4, "frequency_cm-1": 31, "speed_km_per_s": 2.8, "lifetime_ps": 25, "percent_of_heat": 2.6}, {"branch": 3, "at": "q = (1/9, 1/7, −1/45)", "equivalent_wavevectors": 4, "frequency_cm-1": 59, "speed_km_per_s": 4.9, "lifetime_ps": 7.9, "percent_of_heat": 2.6}], "heat_capacity_weighted_anharmonic_linewidth_percent_of_frequency": 3.5, "cubic_forces_at_classical_thermal_displacements_percent_of_harmonic": 16, "four_phonon_percent_of_heat_carrying_phonons_scattering": 15, "tunnelling_percent_of_conductivity": 15}, "structure": {"cell": {"a": 5.848, "b": 6.068, "c": 10.244, "beta": 124.91}, "sites": [["Sr", "2a", 0, 0.2026, 0], ["Ca", "2a", 0.2636, 0.2455, 0.7499], ["La", "2a", 0.5267, 0.3075, 0.497], ["Bi", "2a", 0.7635, 0.2472, 0.2504], ["O", "2a", 0.1213, 0.2057, 0.4868], ["O", "2a", 0.4259, 0.301, 0.013], ["O", "2a", 0.5271, 0.0657, 0.3085], ["O", "2a", 0.632, 0.474, 0.8147], ["O", "2a", 0.8737, 0.0463, 0.6877], ["O", "2a", 0.9993, 0.4439, 0.201]], "relaxed_in": "r²SCAN", "starting_structure": "a calculated one from the Materials Project"}, "ground_state": {"method": "r²SCAN", "program": "dft", "energy_above_hull_meV_per_atom": 0, "magnetic_order": "none"}, "notes_on_the_results": {"notes": ["The conductivity would be 17% higher without four-phonon scattering, and unchanged in the relaxation-time approximation.", "Our own correction for the longest sound waves, which phono3py's mesh samples poorly, gives 18% of the conductivity.", "The grains' walls are taken to scatter every phonon. The conductivity in grains includes 0.37 W/(m K) of tunnelling, which was calculated again with the walls' scattering added to the modes' widths. The values by axis within one grain include tunnelling.", "Tunnelling isn't calculated again for the mean values without four-phonon scattering and with one isotope of each element, but is held at 0.37 W/(m K).", "By the fitted force constants, the lowest optical mode at Γ is 70 cm⁻¹, with 40% of its kinetic energy on Bi, 25% on La, 19% on O and 16% on Sr; and the lowest mode of the waves that double the cell, at q = (0, 0, 1/2), is 53 cm⁻¹, moving the atoms mostly along a, with 37% of its kinetic energy on Bi, 25% on La, 18% on O and 15% on Sr. A mode can be low because its atoms are heavy, so these shares needn't show which atom is held most loosely.", "A separate calculation of its harmonic spectrum, by frozen waves, found no imaginary mode at its own wavevectors."]}, "run_times": {"this_property": ["Drawing of randomly displaced supercells: 4 s on 4 vCPUs (AMD EPYC).", "r²SCAN single point, 108 runs: from 8 s (60 atoms, 6 k-points) to 40 s (100 atoms, 6 k-points) on 16 vCPUs, summing to 29 min.", "r²SCAN single point, 38 runs: from 18 s to 31 s (both of those: 60 atoms, 4 k-points) on 4 vCPUs (AMD EPYC), summing to 15 min.", "r²SCAN DFPT permittivity and Born charges with their ground state (20 atoms, 36 k-points, further k-points of its own for the field's response): 17 s on 16 vCPUs (Intel Xeon).", "phono3py and FourPhonon, phonon Boltzmann transport with three-phonon scattering and randomly sampled four-phonon processes, after a fit of force constants to given forces (20 atoms, 315 three-phonon q-points): 11 min on 16 vCPUs (AMD EPYC).", "Together these used 12 vCPU-hours."]}}